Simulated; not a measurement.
{"property": "core-level binding energies and their shifts (XPS)", "surface": "hydroxylated bixbyite In₂O₃(111), with 3.4 bridging OH per nm²", "species": "What this step leaves on the surface.", "step": "First ligand exchange, on hydroxylated bixbyite In₂O₃(111), with 3.4 bridging OH per nm²: InMe₃ binds at O–H and loses Me as CH₄", "equation": "O–H* + InMe₃ → O–InMe₂* + CH₄", "notation": "A star marks what is bound to the surface. Me is methyl.", "molecules": ["InMe₃, trimethylindium (TMIn)", "CH₄, methane"], "structure_from": "r²SCAN+rVV10 in our DFT code relaxed it, after a search with a learned potential. In that functional the step's energy is -2.13 eV, where a negative one is downhill. That doesn't show that the step occurs, and the product may have lower forms.", "series": ["Core levels after a step on several surfaces: InMe₃ binds at X–H and loses Me as CH₄, changing the surface", "Core levels after a step on hydroxylated bixbyite In₂O₃(111), with 3.4 bridging OH per nm²: MMe₃ binds at O–H and loses Me as CH₄, changing the central atom M", "Core levels after a step on hydroxylated bixbyite In₂O₃(111), with 3.4 bridging OH per nm²: InL₃ binds at O–H and loses L as HL, changing the ligand L", "Core levels after a step on hydroxylated bixbyite In₂O₃(111), with 3.4 bridging OH per nm²: a precursor of In binds at O–H and loses Me as CH₄, changing the rest of the precursor", "Core levels after a step on hydroxylated bixbyite In₂O₃(111), with 3.4 bridging OH per nm²: InMe₃ loses one Me after another, the first as it arrives from the gas, changing the number of ligands already lost"], "slab": "The slab was cut from the bulk crystal, with 3 trilayers, of which the lowest is held. Water was split on it, at places that were sought with the learned potential PET-MAD and ranked in r²SCAN+rVV10. Its back has the same ending, which is held too. Here its cell has 78 O, 49 In, 17 H and 2 C in all, on 1.78 nm², which makes 0.56 of the added species per nm².", "definition": "A binding energy is the energy that takes one electron out of that atom's core shell, with the other electrons relaxed and the nuclei held, as in the main line of an X-ray photoelectron spectrum (XPS). It counts from the clean face's vacuum level, with the substrate's own lines held where they are on the clean face, as spectra are aligned in practice. A measured spectrum counts from the sample's Fermi level, and so lies several eV lower, so it's the distances between the lines here, the substrate's included, that compare with one. A shift is this line less the other, so that a positive one is a higher binding energy. Its initial-state part is the change in the depth of the shell's Kohn–Sham level without a hole, and its final-state part is the rest, which is negative where the hole is better screened. Satellites, multiplets and vibrations are left out.", "method": "Plane-wave PAW DFT in VASP 6.6.1, in r²SCAN, HSE06 and PBEsol, all on that one structure, with a cutoff of 450 eV, real-space projectors, Gaussian smearing of 0.05 eV, the Γ point, and the Coulomb kernel cut off across the vacuum. The PAW files are O, In_d, H and C. Each energy is the difference of two self-consistent total energies, with and without the hole (ΔSCF). The hole is spherical and has no spin, and the rest of the core is frozen. The runs have no spin. The electron leaves the slab. Our own classical correction turns the thin slab, with a hole in every cell, into a thick solid with one hole. It treats the hole as a charge in a layered dielectric (after Komsa and Pasquarello, Phys. Rev. Lett. 110, 095505, 2013), whose permittivity is the slab's own answer to a field in r²SCAN. With a hole the bands' fillings are held, with few or no empty bands, so VASP's warnings of too few bands and of their order are expected. The energy is minimised until a step gains under 3 meV, or for at most 16 steps (twice, if those still gain over 30), in PBEsol from the ground state's orbitals, and then in each other functional from the last one's. That aims at the state which grows out of the ground state, though where the hole pulls an empty level down, electrons can drift into it. Charges are Bader's, from critic2, and count the hole's own. They're only a rough guide to a shift, since a hole makes its atom's basin swell, and the border between two atoms of one element moves easily. So a species' gain of Bader electrons overstates what the hole draws from the slab, most of all where its atom is bonded to the surface. A bond here is a distance within about 0.4 Å of the sum of two covalent radii.", "scale": "The calculation gives only differences, so each functional is made to match one measured line of each element, which no shift depends on: In 3d5/2 at 443.9 eV from the Fermi level in indium (as given by the X-Ray Data Booklet), with HSE06 made to match r²SCAN on InMe3 gas instead; C 1s at 290.84 eV in CH4 gas (as given by Wang and Chong, 2025); O 1s at 539.9 eV in H2O gas (as given by Ozaki et al., 2016). ", "known_errors": "Our lab check was on OH, water and small molecules on oxides, half of them on TiO₂. r²SCAN missed 14 measured shifts between two lines of one element in one sample by 0.30 eV on average, or 11% of their mean size (HSE06 by 0.31 eV and PBEsol by 0.29 eV), and by 1.1 at most, and had the right sign in 14 of the 14 of 0.2 eV or more. It missed 4 distances between lines of unlike elements by 0.34 eV on average, or 0.16% (HSE06 by 0.26 eV and PBEsol by 0.53 eV), and by 0.5 at most. That met our own marks. It had no case like this one, with such a species on this sort of substrate, so these values' errors may be larger. The scale of In is set in a metallic crystal, and carries over to other materials less well. On such scales r²SCAN's binding energies of gases were off from measurements by -0.1 to +0.1 eV for Sn, -1.2 to -0.3 eV for Ti, -1.1 to -0.3 eV for Cr, +0.3 to +0.4 eV for Fe and +0.2 to +0.9 eV for Co (at most 0.3%), and no other element was tested. A distance between such a line and another element's has that error too, and shifts between like compounds should be surer. On the molecules by which we chose the PAW files, r²SCAN's shifts differed on average from those of all-electron PySCF, whose whole core relaxes, by 0.04 eV for In (2%; 3 molecules; 0.08 eV in the final-state part alone), 0.05 eV for C (1%; 10 molecules; 0.03 eV in the final-state part alone) and 0.03 eV for O (2%; 8 molecules; 0.05 eV in the final-state part alone). In tests on a few insulators and semiconductors, a line moved by 0.03 eV on average and 0.16 at most with the holes twice as far apart, at the same coverage (21 holes, in PBEsol); by 0.03 eV on average and 0.10 at most with a thicker slab (9 holes, in PBEsol); by 0.01 eV on average and 0.08 at most with a finer k-mesh (15 holes, in PBEsol); by 0.03 eV on average and 0.13 at most with a cutoff of 600 eV and exact projectors (9 holes, in r²SCAN). Between our thin slabs of one compound, the distance of the substrate's own lines from each other varies by up to about 0.4 eV (0.7 in SrTiO₃). No shift of a surface species from a free molecule was checked against measurements, and such a one also has the error of the face's vacuum level. The lines are for this coverage, and include the field of the species in the other cells. In three PBEsol tests outside metals, a quarter of the coverage moved a line by 0.14 to 0.37 eV, or 14 to 27% of the species' change to the vacuum level. A line also depends on its structure: bonds 0.02 Å shorter moved one molecule's Hf 4f by 0.22 eV.", "substrate": {"about": "Its own lines are of a hole on one atom near the clean slab's middle, which is only 4 Å under its outermost atoms, moved by their initial-state shifts to the mean of that element's atoms there.", "binding_energy_eV": {"In 3d5/2": {"r²SCAN": 448.24, "HSE06": 448.26, "PBEsol": 448.19}, "O 1s": {"r²SCAN": 533.87, "HSE06": 533.83, "PBEsol": 534.06}}, "standard_deviation_of_those_atoms'_levels_in_r²SCAN_eV": {"In": 0.26, "O": 0.22}, "electronic_permittivity_in_the_slab's_middle_in_r²SCAN": 4.4, "change_of_the_vacuum_level_from_the_clean_face's_in_r²SCAN_eV": 0.26}, "lines": [{"line": "In 3d5/2", "atom": "In1", "which_is": "In in C2H6In, bonded to 2 C, and to 2 O of the surface", "atoms_like_it_with_itself": 1, "bond_lengths_ang": {"C": [2.14, 2.17], "surface O": [2.15, 2.2]}, "height_over_the_clean_face's_outermost_heavy_atom_ang": 1.6, "binding_energy_eV": {"r²SCAN": 448.76, "HSE06": 448.77, "PBEsol": 448.73}, "shifts": [{"from": "the substrate's own line", "eV": {"r²SCAN": 0.51, "HSE06": 0.51, "PBEsol": 0.55}, "initial-state_part_in_r²SCAN_eV": 0.24, "final-state_part_in_r²SCAN_eV": 0.27}, {"from": "free InMe3's In bonded to 3 C", "eV": {"r²SCAN": -1.73, "HSE06": -1.73, "PBEsol": -1.77}, "initial-state_part_in_r²SCAN_eV": -0.63, "final-state_part_in_r²SCAN_eV": -1.1}], "in_r²SCAN": {"bader_charge_without_and_with_the_hole_e": [1.4, 1.8], "species'_gain_of_bader_electrons_with_the_hole": 0.24, "correction_for_the_hole's_images_already_included_eV": 2.07}}, {"line": "C 1s", "atom": "C2", "which_is": "C in C2H6In, bonded to 3 H and In", "atoms_like_it_with_itself": 1, "bond_lengths_ang": {"H": [1.09, 1.09, 1.09], "In": [2.14]}, "height_over_the_clean_face's_outermost_heavy_atom_ang": 2.2, "binding_energy_eV": {"r²SCAN": 287.89, "HSE06": 287.93, "PBEsol": 288.0}, "shifts": [{"from": "free InMe3's C bonded to 3 H and In", "eV": {"r²SCAN": -1.46, "HSE06": -1.45, "PBEsol": -1.48}, "initial-state_part_in_r²SCAN_eV": -0.42, "final-state_part_in_r²SCAN_eV": -1.04}], "in_r²SCAN": {"bader_charge_without_and_with_the_hole_e": [-0.4, -1.22], "species'_gain_of_bader_electrons_with_the_hole": 0.15, "correction_for_the_hole's_images_already_included_eV": 2.15}}, {"line": "C 1s", "atom": "C3", "which_is": "C in C2H6In, bonded to 3 H and In", "atoms_like_it_with_itself": 1, "bond_lengths_ang": {"H": [1.09, 1.09, 1.09], "In": [2.17]}, "height_over_the_clean_face's_outermost_heavy_atom_ang": 2.4, "binding_energy_eV": {"r²SCAN": 288.34, "HSE06": 288.39, "PBEsol": 288.43}, "shifts": [{"from": "free InMe3's C bonded to 3 H and In", "eV": {"r²SCAN": -1.01, "HSE06": -1.0, "PBEsol": -1.04}, "initial-state_part_in_r²SCAN_eV": -0.01, "final-state_part_in_r²SCAN_eV": -1.0}], "in_r²SCAN": {"bader_charge_without_and_with_the_hole_e": [-0.38, -1.2], "species'_gain_of_bader_electrons_with_the_hole": 0.15, "correction_for_the_hole's_images_already_included_eV": 2.18}}, {"line": "O 1s", "atom": "O4", "which_is": "surface O bonded to H and In, and to In of the species", "atoms_like_it_with_itself": 1, "bond_lengths_ang": {"H": [0.96], "In": [2.18], "species In": [2.2]}, "height_over_the_clean_face's_outermost_heavy_atom_ang": 0.7, "binding_energy_eV": {"r²SCAN": 535.68, "HSE06": 535.65, "PBEsol": 535.69}, "shifts": [{"from": "the substrate's own line", "eV": {"r²SCAN": 1.81, "HSE06": 1.82, "PBEsol": 1.64}, "initial-state_part_in_r²SCAN_eV": 0.54, "final-state_part_in_r²SCAN_eV": 1.27}], "in_r²SCAN": {"bader_charge_without_and_with_the_hole_e": [-1.3, -0.8], "correction_for_the_hole's_images_already_included_eV": 1.95}}, {"line": "In 3d5/2", "atom": "In5", "which_is": "surface In bonded to 5 O", "atoms_like_it_with_itself": 1, "bond_lengths_ang": {"O": [2.1, 2.12, 2.14, 2.17, 2.27]}, "height_over_the_clean_face's_outermost_heavy_atom_ang": -1.5, "binding_energy_eV": {"r²SCAN": 448.74, "HSE06": 448.8, "PBEsol": 448.66}, "shifts": [{"from": "the substrate's own line", "eV": {"r²SCAN": 0.5, "HSE06": 0.54, "PBEsol": 0.48}, "initial-state_part_in_r²SCAN_eV": 0.46, "final-state_part_in_r²SCAN_eV": 0.04}], "in_r²SCAN": {"bader_charge_without_and_with_the_hole_e": [1.88, 2.28], "correction_for_the_hole's_images_already_included_eV": 1.71}}, {"line": "O 1s", "atom": "O6", "which_is": "surface O bonded to 3 In, and to In of the species", "atoms_like_it_with_itself": 1, "bond_lengths_ang": {"In": [2.15, 2.24, 2.3], "species In": [2.15]}, "height_over_the_clean_face's_outermost_heavy_atom_ang": -0.4, "binding_energy_eV": {"r²SCAN": 534.0, "HSE06": 533.96, "PBEsol": 534.2}, "shifts": [{"from": "the substrate's own line", "eV": {"r²SCAN": 0.13, "HSE06": 0.13, "PBEsol": 0.14}, "initial-state_part_in_r²SCAN_eV": 0.07, "final-state_part_in_r²SCAN_eV": 0.06}], "in_r²SCAN": {"bader_charge_without_and_with_the_hole_e": [-1.29, -0.82], "correction_for_the_hole's_images_already_included_eV": 1.85}}], "agreement_of_the_functionals": {"shifts_whose_sign_they_agree_on": 7, "shifts_whose_sign_they_disagree_on": 0, "their_mean_span": "0.06 eV, or 6% of the shifts' mean size"}, "clean_face's_top_atoms'_binding_energies_in_r²SCAN_eV": ["O bonded to H and 2 In, 0.0 Å deep: 535.39", "In bonded to 6 O, 1.2 Å deep: 448.66", "O bonded to H and 3 In, 0.3 Å deep: 536.43", "O bonded to 3 In, 0.8 Å deep: 533.67", "In bonded to 5 O, 1.3 Å deep: 448.44", "O bonded to 4 In, 2.2 Å deep: 533.57", "O bonded to 4 In, 1.9 Å deep: 534.00", "In bonded to 5 O, 1.7 Å deep: 448.78"], "structure": {"about": "In Å, with z along the outward normal. The atoms with lines are numbered, and the rest of the species and the slab's nearest atoms follow.", "cell_ang": [[14.324, 0.0, 0.0], [-7.162, 12.405, 0.0], [0.0, 0.0, 24.0]], "atoms": ["In1 0.00 0.00 0.00", "C2 -0.25 -2.05 0.56", "C3 0.75 1.86 0.81", "O4 -1.87 0.64 -0.98", "In5 -4.91 1.13 -3.13", "O6 0.68 0.03 -2.04", "H 1.85 1.88 0.80", "H 0.43 2.03 1.83", "H 0.36 2.68 0.19", "H -0.80 -2.57 -0.23", "H 0.72 -2.53 0.67", "H -0.79 -2.13 1.50", "H -2.24 1.43 -0.55", "O -6.73 0.26 -2.56", "O -2.98 1.79 -3.70", "O -5.19 1.10 -5.25", "In 2.26 1.01 -3.10", "H 2.13 3.00 -1.01", "O -5.03 3.18 -2.44", "In -1.08 1.23 -2.92", "In 0.51 -1.88 -3.19", "O -4.51 -1.09 -3.44", "O -1.09 -3.19 -2.58", "O 2.38 -0.89 -4.07", "O -1.32 -0.68 -3.88", "O 0.64 2.03 -4.07", "O 2.30 3.01 -1.96", "O -1.14 3.36 -2.37", "O 2.05 -3.06 -2.30", "In -6.66 -1.67 -3.37", "O 3.99 0.04 -1.94", "H 4.05 0.16 -0.98", "In -3.27 2.23 -5.81", "In -3.09 4.00 -2.86", "In -4.61 -0.87 -5.90"]}, "run_times": ["the ground state of a slab in VASP, in PBEsol and then r²SCAN and then HSE06, with its answer to a field (146 atoms): 3,360 s on 16 vCPUs (Intel Xeon).", "a core hole of a slab in VASP, in PBEsol and then r²SCAN and then HSE06, 6 runs (146 atoms): 2,353 to 3,955 s each on 16 vCPUs (AMD EPYC, Intel Xeon)."]}